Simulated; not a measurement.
{"material": "amorphous Nb₀.₉Sm₀.₁O₁.₇₅N₀.₄₄ on monolayer WSe₂", "family": "amorphous insulators on monolayer channels", "design": {"channel": "WSe2", "host": "Nb", "guest": "Sm", "share": 0.1, "nitrogen": 0.2}, "what": "one periodic stack of amorphous Nb₀.₉Sm₀.₁O₁.₇₅N₀.₄₄ and monolayer WSe₂, with two interfaces", "formula": "Nb34Sm4W12H8N18O68Se24", "method": "A stack is periodic, with one perfect trigonal prismatic sheet of 12 formula units between the two faces of a film of the insulator. The film was melted and quenched alone by the learned potential PET-MAD, with every mass set to 25 u, and four hydrogens on each face, which extra anions balance (two H₂O in an oxide). Restraints kept it within 21 Å, the anions apart, and each hydrogen on an anion near its face. That potential, with D3's dispersion, laid the sheet on the film and set the stack's height. Then r²SCAN+rVV10 relaxed its atoms for up to about eight steps at Γ, and r²SCAN at one other k-point lined up the sheet and the film's middle by the potentials at their atoms. The insulator's edges are medians over 5 cells of the glass alone, which PET-MAD quenched and r²SCAN relaxed. They are from PBE0 with 1/ε∞ of exact exchange, in one snapshot of PET-MAD's zero-point and 300 K vibrations. The sheet is cut from the 2H crystal, as r²SCAN+rVV10 relaxes that. Its edges are the free sheet's in HSE06, each moved as spin–orbit coupling moves r²SCAN's. The code is our DFT code, but for the crystal, the spin–orbit shifts and the glass's ε∞, which are VASP's.", "check_against_measurements": {"summary": "This method failed its check, against 20 barriers for holes by photoemission on MoS₂ and WS₂ of one or more layers. A change of insulator was 1.31 eV off (root mean square), where 0.5 was allowed and predicting no change gives 1.28. The values were 1.0 eV off, and the worst, one each of TiO₂ and ZnO, 2.5 eV. Three changes of channel on silica were 0.95 eV off, against 0.57. Six conduction edges by internal photoemission were from 0.4 eV too low to 1.4 eV too high. These figures are from before hydrogen was tethered to the anions in the melt. The channel's gap, which the barrier for electrons subtracts, is unchecked, as are the density, the permittivity and the bonds.", "properties": {}}, "known_limit": "Where our DFT code holds a lanthanide's 4f shell in the core, it uses pslibrary's PAW files with an added f projector. That projector was set by agreement with VASP, so a repeat in VASP isn't wholly independent.", "caveats": ["The barriers rest on the dipoles of the film's faces, which the potential and the assumed amount of hydrogen set, and the standard errors leave that out. The potential feels no long-range field, and nothing keeps a film unpolarised. So a stack's barriers are for the film's middle, between faces whose own can differ by 2 eV. An insulator that is grown on a sheet may meet it quite differently, and its screening of the sheet's gap isn't included.", "A stack has a gap if r²SCAN gives it over 0.3 eV at its one k-point. The others are averaged in, and the mean is unsound if they are the majority.", "The learned potential treated Sm as Y. DFT has Sm with its 4f shell in the core, so the edges leave out any 4f levels.", "By our own rule, a cell is partly crystallised if its cations' strongest Bragg peak is over half a perfect crystal's. Glassy ones have 0.15 to 0.4 of it, and some lie between.", "The hybrid's gaps of these glasses can miss those of real films by about 2 eV either way. Silica's is 9.9 eV against a measured 8.9 (Afanas'ev and Stesmans, 2000).", "The quick quench leaves defects in some films, such as molecules of water, or silicon with under four anions."], "this_stack": {"electron_barrier_ev": -0.901, "hole_barrier_ev": 3.08, "r2scan_gap_at_one_k_point_ev": 0.768}, "mean_of_all_stacks": {"electron_barrier_ev": -0.535, "hole_barrier_ev": 2.703, "percent_with_a_gap": 93.75}, "partly_crystallised": false, "strongest_bragg_peak_of_the_cations": 0.278, "closest_pair_across_without_hydrogen": {"atoms": "Se–O", "angstrom": 2.89}, "hydrogens_on_no_anion": 0, "oxygens_with_two_or_more_hydrogens": 1, "quench_ps": 14.4, "structure_from_learned_potential": {"lattice_angstrom": [[11.424, 0.0, 0.0], [-5.712, 9.894, 0.0], [0.0, 0.0, 27.727]], "sites_fractional": [["W", 0.1684, 0.6585, 0.0581], ["Se", 0.8348, 0.3248, 0.9973], ["Se", 0.8314, 0.3217, 0.1164], ["W", 0.3344, 0.9911, 0.0576], ["Se", 0.0018, 0.6582, 0.9982], ["Se", 0.0008, 0.6575, 0.1177], ["W", 0.1678, 0.1577, 0.0579], ["Se", 0.8344, 0.8239, 0.9983], ["Se", 0.8353, 0.8251, 0.1184], ["W", 0.3357, 0.4913, 0.0579], ["Se", 0.001, 0.1573, 0.9978], ["Se", 0.0011, 0.1583, 0.1179], ["W", 0.5017, 0.8247, 0.0582], ["Se", 0.1687, 0.4916, 0.9982], ["Se", 0.168, 0.4906, 0.1172], ["W", 0.5007, 0.3245, 0.0575], ["Se", 0.1676, 0.9911, 0.9978], ["Se", 0.1686, 0.9919, 0.1179], ["W", 0.6687, 0.658, 0.0587], ["Se", 0.3341, 0.3248, 0.9976], ["Se", 0.3346, 0.3244, 0.1179], ["W", 0.8345, 0.9909, 0.058], ["Se", 0.5036, 0.6585, 0.999], ["Se", 0.5011, 0.6579, 0.1185], ["W", 0.6664, 0.1566, 0.0567], ["Se", 0.3349, 0.8238, 0.9979], ["Se", 0.3348, 0.8251, 0.118], ["W", 0.834, 0.4909, 0.0578], ["Se", 0.4999, 0.1576, 0.9971], ["Se", 0.5013, 0.1581, 0.1169], ["W", 0.0015, 0.8251, 0.0581], ["Se", 0.6682, 0.4922, 0.9979], ["Se", 0.6676, 0.4898, 0.1181], ["W", 0.0004, 0.3236, 0.0577], ["Se", 0.6679, 0.9896, 0.9975], ["Se", 0.6677, 0.9922, 0.1177], ["O", 0.4671, 0.5648, 0.6108], ["O", 0.4394, 0.4266, 0.8099], ["O", 0.3031, 0.895, 0.7664], ["O", 0.9176, 0.3392, 0.3027], ["N", 0.046, 0.6263, 0.2836], ["O", 0.0336, 0.5119, 0.5694], ["O", 0.9342, 0.4586, 0.6581], ["Nb", 0.1853, 0.3034, 0.5503], ["Nb", 0.3774, 0.4855, 0.7652], ["O", 0.3883, 0.6147, 0.9005], ["O", 0.6123, 0.4626, 0.3074], ["O", 0.6347, 0.2186, 0.3222], ["O", 0.1202, 0.3672, 0.6731], ["O", 0.6709, 0.7499, 0.4902], ["Nb", 0.9316, 0.0113, 0.5809], ["O", 0.6221, 0.2239, 0.5136], ["Nb", 0.0025, 0.3649, 0.6189], ["Nb", 0.2387, 0.1011, 0.6237], ["O", 0.6032, 0.7549, 0.6676], ["O", 0.6326, 0.6587, 0.8598], ["N", 0.2636, 0.3223, 0.4274], ["Nb", 0.632, 0.2373, 0.5833], ["O", 0.7376, 0.0981, 0.2428], ["O", 0.4975, 0.1278, 0.2299], ["Sm", 0.8483, 0.254, 0.4938], ["O", 0.0969, 0.0852, 0.3663], ["O", 0.7297, 0.5347, 0.4936], ["O", 0.4262, 0.8923, 0.6778], ["O", 0.1262, 0.9828, 0.4391], ["Nb", 0.5457, 0.1085, 0.4473], ["Nb", 0.0307, 0.2207, 0.7238], ["Nb", 0.3644, 0.8818, 0.5997], ["O", 0.2093, 0.8026, 0.639], ["Nb", 0.0994, 0.622, 0.5177], ["Nb", 0.5843, 0.348, 0.3519], ["Nb", 0.3071, 0.7688, 0.4073], ["O", 0.6855, 0.1908, 0.7507], ["O", 0.977, 0.4637, 0.1989], ["O", 0.8609, 0.48, 0.3667], ["Nb", 0.7917, 0.3337, 0.7002], ["O", 0.5662, 0.6704, 0.7603], ["Nb", 0.1638, 0.4156, 0.4371], ["Nb", 0.8419, 0.2828, 0.3694], ["O", 0.8995, 0.158, 0.7741], ["O", 0.1521, 0.1208, 0.5511], ["O", 0.5384, 0.0586, 0.6014], ["Nb", 0.4936, 0.7912, 0.7096], ["Sm", 0.1512, 0.9357, 0.5134], ["N", 0.6989, 0.2526, 0.4173], ["O", 0.6935, 0.9728, 0.7113], ["N", 0.3037, 0.0719, 0.6821], ["O", 0.3126, 0.0315, 0.5773], ["O", 0.049, 0.283, 0.247], ["O", 0.9241, 0.0013, 0.2744], ["O", 0.8792, 0.2309, 0.6822], ["O", 0.4424, 0.903, 0.2886], ["Nb", 0.0022, 0.6814, 0.3456], ["O", 0.6593, 0.3205, 0.6563], ["O", 0.0367, 0.0781, 0.7022], ["O", 0.1994, 0.5464, 0.4897], ["O", 0.2777, 0.2824, 0.622], ["O", 0.3517, 0.3911, 0.5226], ["N", 0.9663, 0.8195, 0.3312], ["O", 0.2045, 0.7703, 0.4561], ["O", 0.7317, 0.9211, 0.8191], ["Nb", 0.5751, 0.0822, 0.273], ["O", 0.488, 0.774, 0.4204], ["Nb", 0.6583, 0.8711, 0.4473], ["O", 0.7383, 0.9501, 0.5658], ["Nb", 0.2683, 0.1688, 0.4092], ["N", 0.9352, 0.9118, 0.5249], ["Nb", 0.6337, 0.7867, 0.6011], ["O", 0.4658, 0.7945, 0.5896], ["Nb", 0.8958, 0.147, 0.2784], ["O", 0.8476, 0.4734, 0.746], ["O", 0.8347, 0.8547, 0.7432], ["O", 0.3947, 0.2288, 0.356], ["O", 0.066, 0.2915, 0.4987], ["Nb", 0.3231, 0.4794, 0.6541], ["O", 0.799, 0.6627, 0.6756], ["N", 0.0998, 0.6598, 0.8032], ["Sm", 0.515, 0.3647, 0.496], ["O", 0.0542, 0.9604, 0.6249], ["O", 0.3396, 0.8063, 0.8706], ["O", 0.8122, 0.1134, 0.342], ["Nb", 0.9102, 0.8424, 0.6872], ["N", 0.9288, 0.7076, 0.4173], ["Nb", 0.7164, 0.7591, 0.8012], ["O", 0.8526, 0.6981, 0.8063], ["O", 0.9355, 0.4825, 0.4743], ["N", 0.2202, 0.8718, 0.2336], ["O", 0.1989, 0.4489, 0.5932], ["N", 0.2042, 0.7776, 0.3527], ["N", 0.9793, 0.3142, 0.412], ["Nb", 0.8231, 0.5297, 0.4343], ["Nb", 0.7048, 0.0406, 0.7685], ["Nb", 0.9761, 0.9129, 0.3904], ["O", 0.4336, 0.4394, 0.6977], ["O", 0.825, 0.9033, 0.6369], ["O", 0.4409, 0.9674, 0.4045], ["Nb", 0.249, 0.8969, 0.7021], ["N", 0.669, 0.0301, 0.4714], ["O", 0.2513, 0.7949, 0.5449], ["O", 0.9899, 0.7148, 0.5226], ["O", 0.8146, 0.2897, 0.5785], ["Nb", 0.8096, 0.7201, 0.5235], ["N", 0.4004, 0.1603, 0.4566], ["O", 0.5593, 0.3555, 0.5772], ["O", 0.5038, 0.8679, 0.7737], ["O", 0.1941, 0.3313, 0.7577], ["Nb", 0.2434, 0.7579, 0.2815], ["Nb", 0.2939, 0.7503, 0.8069], ["Nb", 0.9634, 0.658, 0.7675], ["O", 0.812, 0.9078, 0.4066], ["O", 0.3181, 0.5988, 0.8012], ["O", 0.6284, 0.4498, 0.4117], ["N", 0.2517, 0.6009, 0.2558], ["Sm", 0.6115, 0.4997, 0.6408], ["N", 0.9852, 0.2002, 0.5877], ["N", 0.7171, 0.6774, 0.5817], ["N", 0.0525, 0.804, 0.7188], ["Nb", 0.0504, 0.4632, 0.253], ["N", 0.3419, 0.6137, 0.6998], ["O", 0.2385, 0.5724, 0.3967], ["H", 0.1303, 0.8493, 0.219], ["H", 0.9467, 0.9364, 0.2889], ["H", 0.2967, 0.9632, 0.2226], ["H", 0.3339, 0.5952, 0.2455], ["H", 0.5944, 0.5615, 0.8577], ["H", 0.3347, 0.5551, 0.8746], ["H", 0.3634, 0.7468, 0.8897], ["H", 0.4807, 0.6427, 0.8904]]}, "structure_after_r2scan": {"lattice_angstrom": [[11.424, 0.0, 0.0], [-5.712, 9.894, 0.0], [0.0, 0.0, 27.727]], "sites_fractional": [["W", 0.1921, 0.634, 0.0536], ["Se", 0.8592, 0.3005, 0.9927], ["Se", 0.8565, 0.2977, 0.1128], ["W", 0.3589, 0.9677, 0.0534], ["Se", 0.0259, 0.6338, 0.993], ["Se", 0.0255, 0.635, 0.1133], ["W", 0.1922, 0.1341, 0.0533], ["Se", 0.858, 0.7996, 0.9932], ["Se", 0.8602, 0.8015, 0.1139], ["W", 0.3587, 0.4668, 0.0538], ["Se", 0.0253, 0.1336, 0.9931], ["Se", 0.0251, 0.1335, 0.1136], ["W", 0.5257, 0.8001, 0.0537], ["Se", 0.1922, 0.467, 0.9935], ["Se", 0.1914, 0.4666, 0.1138], ["W", 0.5257, 0.3006, 0.0534], ["Se", 0.1924, 0.9677, 0.9929], ["Se", 0.1923, 0.9678, 0.1134], ["W", 0.6934, 0.6334, 0.0543], ["Se", 0.3591, 0.301, 0.9932], ["Se", 0.3589, 0.2999, 0.1138], ["W", 0.8586, 0.9668, 0.0533], ["Se", 0.5277, 0.6328, 0.9945], ["Se", 0.5257, 0.6336, 0.1142], ["W", 0.6916, 0.1327, 0.0524], ["Se", 0.3592, 0.8014, 0.9938], ["Se", 0.3591, 0.8009, 0.1138], ["W", 0.8592, 0.4668, 0.0534], ["Se", 0.5247, 0.1338, 0.9927], ["Se", 0.5266, 0.1339, 0.1131], ["W", 0.0257, 0.801, 0.0531], ["Se", 0.6926, 0.4675, 0.9934], ["Se", 0.6929, 0.4657, 0.1141], ["W", 0.0249, 0.2999, 0.0533], ["Se", 0.6914, 0.9652, 0.9927], ["Se", 0.6922, 0.9676, 0.1134], ["O", 0.4607, 0.5813, 0.6147], ["O", 0.4527, 0.444, 0.8108], ["O", 0.2875, 0.843, 0.7602], ["O", 0.9172, 0.3365, 0.306], ["N", 0.0405, 0.6164, 0.2861], ["O", 0.0275, 0.5251, 0.5727], ["O", 0.9222, 0.473, 0.6612], ["Nb", 0.1882, 0.3198, 0.5575], ["Nb", 0.381, 0.4966, 0.7679], ["O", 0.3874, 0.6518, 0.9039], ["O", 0.6341, 0.4663, 0.312], ["O", 0.6262, 0.2144, 0.3183], ["O", 0.1154, 0.3905, 0.6773], ["O", 0.667, 0.7597, 0.4902], ["Nb", 0.9264, 0.0235, 0.5818], ["O", 0.6269, 0.2374, 0.5108], ["Nb", 0.9942, 0.3777, 0.6224], ["Nb", 0.2185, 0.1056, 0.6325], ["O", 0.5899, 0.7804, 0.6695], ["O", 0.627, 0.6887, 0.8638], ["N", 0.2716, 0.3277, 0.4312], ["Nb", 0.6213, 0.248, 0.5805], ["O", 0.7293, 0.0934, 0.2454], ["O", 0.4804, 0.1124, 0.228], ["Sm", 0.8546, 0.2516, 0.5031], ["O", 0.0976, 0.0934, 0.3673], ["O", 0.7286, 0.5522, 0.4945], ["O", 0.4265, 0.913, 0.675], ["O", 0.1256, 0.9851, 0.4381], ["Nb", 0.5451, 0.1151, 0.4474], ["Nb", 0.0366, 0.2362, 0.7238], ["Nb", 0.3612, 0.8919, 0.6004], ["O", 0.1986, 0.7975, 0.64], ["Nb", 0.0917, 0.6286, 0.519], ["Nb", 0.5835, 0.3416, 0.3543], ["Nb", 0.3044, 0.769, 0.4077], ["O", 0.6963, 0.2179, 0.7545], ["O", 0.9757, 0.457, 0.1989], ["O", 0.8731, 0.4867, 0.3721], ["Nb", 0.7753, 0.3379, 0.6987], ["O", 0.557, 0.6942, 0.7641], ["Nb", 0.1627, 0.414, 0.441], ["Nb", 0.8426, 0.2823, 0.3713], ["O", 0.9112, 0.1748, 0.7737], ["O", 0.1425, 0.132, 0.5587], ["O", 0.5308, 0.0647, 0.5942], ["Nb", 0.4892, 0.8217, 0.7146], ["Sm", 0.1507, 0.9539, 0.5169], ["N", 0.6805, 0.2515, 0.4088], ["O", 0.6947, 0.9987, 0.7112], ["N", 0.2774, 0.0617, 0.6894], ["O", 0.3018, 0.0446, 0.5867], ["O", 0.0375, 0.2731, 0.2474], ["O", 0.912, 0.9947, 0.2784], ["O", 0.8746, 0.2445, 0.6816], ["O", 0.4307, 0.8964, 0.2912], ["Nb", 0.0017, 0.6797, 0.345], ["O", 0.6391, 0.3112, 0.6544], ["O", 0.0434, 0.0982, 0.6942], ["O", 0.1846, 0.5436, 0.4942], ["O", 0.2725, 0.2936, 0.6277], ["O", 0.3488, 0.4126, 0.5275], ["N", 0.9712, 0.8242, 0.3308], ["O", 0.1972, 0.762, 0.4564], ["O", 0.7431, 0.9481, 0.8216], ["Nb", 0.5624, 0.0748, 0.2717], ["O", 0.49, 0.7781, 0.4172], ["Nb", 0.6578, 0.8767, 0.4448], ["O", 0.7308, 0.9653, 0.567], ["Nb", 0.2649, 0.1702, 0.4088], ["N", 0.9264, 0.9294, 0.5245], ["Nb", 0.6297, 0.8042, 0.6034], ["O", 0.4571, 0.803, 0.5877], ["Nb", 0.8871, 0.1417, 0.2809], ["O", 0.7945, 0.4842, 0.7385], ["O", 0.8344, 0.8766, 0.7456], ["O", 0.3918, 0.2332, 0.3561], ["O", 0.076, 0.2931, 0.5011], ["Nb", 0.3192, 0.5021, 0.659], ["O", 0.7862, 0.6844, 0.6782], ["N", 0.0437, 0.6178, 0.7999], ["Sm", 0.5045, 0.3816, 0.4906], ["O", 0.0364, 0.953, 0.6239], ["O", 0.2756, 0.7838, 0.8701], ["O", 0.8085, 0.1113, 0.3458], ["Nb", 0.9027, 0.862, 0.6885], ["N", 0.9269, 0.7182, 0.4186], ["Nb", 0.7093, 0.7807, 0.8046], ["O", 0.8333, 0.7059, 0.8083], ["O", 0.9288, 0.4903, 0.4787], ["N", 0.2145, 0.8619, 0.2326], ["O", 0.1934, 0.4635, 0.5981], ["N", 0.2008, 0.7736, 0.3536], ["N", 0.9764, 0.3162, 0.4172], ["Nb", 0.8238, 0.5416, 0.4361], ["Nb", 0.7106, 0.0629, 0.7699], ["Nb", 0.9756, 0.9155, 0.389], ["O", 0.4312, 0.4579, 0.7012], ["O", 0.8168, 0.9238, 0.6388], ["O", 0.4347, 0.9672, 0.408], ["Nb", 0.223, 0.8809, 0.7015], ["N", 0.6691, 0.0374, 0.4693], ["O", 0.2446, 0.8098, 0.5459], ["O", 0.9826, 0.7269, 0.5248], ["O", 0.8046, 0.3063, 0.5823], ["Nb", 0.8054, 0.7325, 0.5254], ["N", 0.3943, 0.1595, 0.4581], ["O", 0.5554, 0.3695, 0.5743], ["O", 0.5262, 0.9122, 0.7773], ["O", 0.2012, 0.3369, 0.757], ["Nb", 0.2407, 0.7527, 0.2803], ["Nb", 0.2327, 0.708, 0.8088], ["Nb", 0.9239, 0.652, 0.7657], ["O", 0.8099, 0.9092, 0.4051], ["O", 0.295, 0.5871, 0.8039], ["O", 0.6293, 0.4538, 0.4134], ["N", 0.2481, 0.5973, 0.2529], ["Sm", 0.6035, 0.5073, 0.6431], ["N", 0.9726, 0.2174, 0.5868], ["N", 0.7112, 0.6931, 0.5834], ["N", 0.0346, 0.8054, 0.7215], ["Nb", 0.0484, 0.4547, 0.2522], ["N", 0.3392, 0.6375, 0.7028], ["O", 0.2411, 0.5713, 0.4022], ["H", 0.1273, 0.8312, 0.2141], ["H", 0.9394, 0.9305, 0.2904], ["H", 0.29, 0.953, 0.2207], ["H", 0.3066, 0.6071, 0.2236], ["H", 0.6073, 0.597, 0.8695], ["H", 0.3327, 0.5609, 0.8917], ["H", 0.3232, 0.7465, 0.8898], ["H", 0.4772, 0.681, 0.8908]]}, "definitions": "The barrier for holes is the channel's valence edge less the insulator's, and that for electrons is the insulator's conduction edge less the channel's. By our own rule, the glass's valence edge passes over one filled level for every 20 anions, which in oxides usually puts it 0.2 to 0.7 eV under the highest, and with nitrogen can put it further. Its conduction edge passes over up to as many empty levels that are spread over fewer than ten atoms.", "run_times": ["r²SCAN and HSE06 on the channel in our DFT code, 2 runs (3 to 12 atoms): 24 to 45 s each on 16 vCPUs (AMD EPYC, Intel Xeon).", "melt, quench and vibrations of the glass with PET-MAD, 6 runs (102 atoms): 1,970 to 2,601 s each on 4 vCPUs (AMD EPYC).", "r²SCAN relaxation of the glass in our DFT code, 5 runs (102 atoms): 301 to 576 s each on 16 vCPUs (AMD EPYC).", "levels of the glass in our DFT code, once with HSE06 and twice with dielectric-dependent PBE0, 5 runs (102 atoms): 281 to 441 s each on 16 vCPUs (AMD EPYC, Intel Xeon).", "r²SCAN relaxation of the glass in our DFT code, with no result: 318 s on 16 vCPUs (AMD EPYC).", "melt and quench of the film with PET-MAD, 16 runs (132 atoms): 1,771 to 2,637 s each on 4 vCPUs (AMD EPYC).", "relaxation of the sheet on the film with PET-MAD and D3, 16 runs (168 atoms): 226 to 807 s each on 4 vCPUs (AMD EPYC, Intel Xeon).", "r²SCAN+rVV10 relaxation of the stack in our DFT code, 16 runs (168 atoms): 99 to 246 s each on 16 vCPUs (AMD EPYC, Intel Xeon)."]}